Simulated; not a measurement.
{"formula": "NaYRuH6", "space_group": "F-43m", "property": "lattice thermal conductivity", "of": {"temperature_K": 600}, "method": {"name": "the phonons' Boltzmann equation with three-phonon, four-phonon and isotope scattering, and wave-like tunnelling between branches, on forces from r²SCAN", "program": "The DFT code, and phono3py 4.13, with our own scripts for the force constants, the four-phonon rates and the isotopes' scattering", "known_error": "In our test of r²SCAN near 300 K on 7 crystals with such strongly damped phonons, it was typically a factor of 1.4 from the measured value, and mostly too low. None of those was a metal or a magnet, or held hydrogen. Our first tests had four-phonon rates from the quartic constants alone. With this record's method, on r²SCAN's or r²SCAN+rVV10's forces from the DFT code, 68 crystals' conductivities near 300 K lay a median of 12% above their measured values, and missed them by a factor of 1.3 on average. Most of those have no molecular ion."}, "notes": ["The crystal is taken as perfectly ordered, and any mixing of its elements on one kind of site, as in a solid solution, would usually lower the conductivity, and greatly if their masses differ widely.", "The conductivity is a mean over directions, for the perfect lattice as it is at 0 K, whether or not that survives to this temperature.", "The force constants were fitted to the forces in 72 randomly displaced supercells, with Born charges found by perturbation theory with r²SCAN.", "The strongest bonds set the cubic forces' share, which says little of a loosely held atom.", "The carriers' medians are weighted by the heat that each mode carries, and that of the free path needn't be the product of the other two. These medians follow whichever modes still carry the heat, so more scattering can raise them.", "Branches are counted from the lowest at each wavevector.", "The phonons' mesh has 1,331 wavevectors, and a listed mode's share of the heat is that of all its equivalent wavevectors together. The modes nearest Γ also stand for the longer waves that the mesh misses, so their shares, and those of the lowest frequencies, depend on the mesh. The four-phonon rates are sampled at random, so the lifetime and share of a mode that is scattered mostly that way can be far off.", "Tunnelling between branches is in the conductivity, and is left out of the shares of the heat and of the medians.", "Hydrogen's zero-point motion is large, and its effect on the force constants is left out. In our test, r²SCAN gave LiH 1.5 times its measured conductivity, and NaH 3 times a pressed pellet's.", "Wavevectors q are in the reciprocal axes of the conventional cell.", "The remaining notes are on the crystal's structure and ground state.", "The gap in r²SCAN is typically 20 to 30% too narrow, by our tests."], "caution": "Some of these results are doubtful; see the notes after them.", "values": {"conductivity_W_per_m_K": 4.2, "isotopically_pure_conductivity_W_per_m_K": 4.2, "conductivity_in_100_nm_grains_W_per_m_K": 3.6, "frequency_below_which_heat_is_carried_in_100_nm_grains_cm-1": {"50%": 97, "90%": 179}, "percent_of_heat_by_the_lowest_three_branches_in_100_nm_grains": 86, "lattice_thermal_diffusivity_mm2_per_s": 1.3, "isochoric_heat_capacity_MJ_per_m3_K": 3.16, "heat_carriers": {"median_free_path_nm": null, "median_speed_km_per_s": 3.1, "median_lifetime_ps": null, "percent_of_heat_capacity_that_carries_half_the_heat": null}, "frequency_below_which_heat_is_carried_cm-1": {"50%": 91, "90%": 163}, "percent_of_heat_by_frequency_cm-1": {"0 to 50": 21, "50 to 75": 14, "75 to 100": 24, "100 to 125": 21, "125 to 150": 8, "150 to 175": 4, "175 to 200": 4, "200 to 225": 1, "over 225": 4}, "percent_of_heat_by_branch": {"1": 27, "2": 29, "3": 31, "4": 1, "5": 2, "6": 4, "7 to 27": 5}, "modes_that_carry_the_most_heat": [{"branch": 3, "at": "q = (3/11, 1/11, 1/11)", "equivalent_wavevectors": 24, "frequency_cm-1": 79, "speed_km_per_s": 5.1, "lifetime_ps": null, "percent_of_heat": null}, {"branch": 3, "at": "q = (1/11, 1/11, 1/11)", "equivalent_wavevectors": 8, "frequency_cm-1": 42, "speed_km_per_s": 5.5, "lifetime_ps": null, "percent_of_heat": null}, {"branch": 1, "at": "q = (1/11, 1/11, 1/11)", "equivalent_wavevectors": 8, "frequency_cm-1": 25, "speed_km_per_s": 3.3, "lifetime_ps": null, "percent_of_heat": null}, {"branch": 2, "at": "q = (1/11, 1/11, 1/11)", "equivalent_wavevectors": 8, "frequency_cm-1": 25, "speed_km_per_s": 3.3, "lifetime_ps": null, "percent_of_heat": null}, {"branch": 3, "at": "q = (2/11, 0, 0)", "equivalent_wavevectors": 6, "frequency_cm-1": 49, "speed_km_per_s": 5.5, "lifetime_ps": null, "percent_of_heat": null}, {"branch": 3, "at": "q = (2/11, 2/11, 0)", "equivalent_wavevectors": 12, "frequency_cm-1": 67, "speed_km_per_s": 5.1, "lifetime_ps": null, "percent_of_heat": null}, {"branch": 2, "at": "q = (3/11, 3/11, 1/11)", "equivalent_wavevectors": 24, "frequency_cm-1": 62, "speed_km_per_s": 3.1, "lifetime_ps": null, "percent_of_heat": null}, {"branch": 3, "at": "q = (3/11, 3/11, 1/11)", "equivalent_wavevectors": 24, "frequency_cm-1": 100, "speed_km_per_s": 4.6, "lifetime_ps": null, "percent_of_heat": null}], "heat_capacity_weighted_anharmonic_linewidth_percent_of_frequency": 6.3, "that_linewidth_without_four_phonon_scattering_percent": 1.0, "cubic_forces_at_classical_thermal_displacements_percent_of_harmonic": 26, "four_phonon_percent_of_heat_carrying_phonons_scattering": 49, "tunnelling_percent_of_conductivity": 8}, "structure": {"cell": {"a": 6.994}, "sites": [["Na", "4a", 0, 0, 0], ["Y", "4b", 0.5, 0.5, 0.5], ["Ru", "4c", 0.25, 0.25, 0.25], ["H", "24g", 0.0075, 0.25, 0.25]], "relaxed_in": "r²SCAN", "starting_structure": "a calculated one, made by putting other elements into a structure from the Materials Project or the Crystallography Open Database and relaxing it with the learned potential PET-OMat"}, "ground_state": {"method": "r²SCAN", "program": "dft", "energy_above_hull_meV_per_atom": 0, "magnetic_order": "none"}, "notes_on_the_results": {"notes": ["The isotopes' scattering is by Tamura's formula, with each atom's density of modes from our own sum over 37,037 wavevectors, in place of phono3py's widths.", "The four-phonon rates are our own sum of the golden rule. Beside the quartic constants, their amplitude has the cubic ones in second order, which cancel much of the quartic term where stiff bonds swing. Here four-phonon scattering still gives much of the mean linewidth. Small errors in the fitted constants can spoil that cancellation, so the linewidth may be too high, and the conductivity too low.", "Resonances, which the three-phonon rates already count, are subtracted from the four-phonon ones, and a rate that then falls below zero is set to zero.", "In a piezoelectric crystal single modes' lifetimes are sensitive to the dynamical quadrupoles, which are left out. So the listed modes have no lifetimes or shares of the heat, and only the speed is given for the carriers.", "The conductivity would be 1% lower in the relaxation-time approximation.", "Our own correction for the longest sound waves, which phono3py's mesh samples poorly, gives 7% of the conductivity.", "The grains' walls are taken to scatter every phonon. The conductivity in grains includes 0.35 W/(m K) of tunnelling, which was calculated again with the walls' scattering added to the modes' widths.", "Tunnelling isn't calculated again for the mean value with one isotope of each element, but is held at 0.35 W/(m K).", "No value is given without four-phonon scattering, since it came out over three times as high or unphysical, as can happen where a mode has almost no three-phonon decay on the mesh.", "By the fitted force constants, the lowest optical mode at Γ is 169 cm⁻¹, with 58% of its kinetic energy on Y and 39% on Ru; and the lowest mode of the waves that double the cell, at L, is 100 cm⁻¹, moving the atoms mostly across the wavevector, with 51% of its kinetic energy on Ru and 42% on Y. A mode can be low because its atoms are heavy, so these shares needn't show which atom is held most loosely.", "At 600 K its phonons are strongly damped. Heat then also shifts their frequencies, which is left out, and can change the value by a third or more.", "A separate calculation of its harmonic spectrum, by frozen waves, found no imaginary mode at its own wavevectors."]}, "run_times": {"this_property": ["Drawing of randomly displaced supercells: 1 s on 4 vCPUs (AMD EPYC).", "r²SCAN single point, 44 runs: from 4 s (27 atoms, 24 k-points) to 8 s (45 atoms, 12 k-points) on 4 vCPUs (AMD EPYC), summing to 4.5 min.", "r²SCAN single point, 32 runs: from 4 s (27 atoms, 60 k-points) to 10 s (45 atoms, 16 k-points) on 16 vCPUs, summing to 3.5 min.", "r²SCAN DFPT permittivity and Born charges with their ground state (9 atoms, 6×6×6 k-mesh, further k-points of its own for the field's response): 5 s on 4 vCPUs (AMD EPYC).", "phono3py and our own script, phonon Boltzmann transport with three-phonon scattering and randomly sampled four-phonon processes, after a fit of force constants to given forces (9 atoms, 1,331 three-phonon q-points): 19 min on 16 vCPUs (AMD EPYC).", "Together these used 6.3 vCPU-hours."]}}